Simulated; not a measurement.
{"formula": "CsScF4", "space_group": "Cmcm", "property": "refractive index and optical absorption", "method": {"name": "r²SCAN by independent particles, moved to HSE06's gap, without excitons, local fields, phonons or spin–orbit coupling", "program": "dft", "known_error": "In our tests on 54 crystals with direct gaps over 1.2 eV, it missed the refractive index measured below the gap by 3% on average, while Abbe numbers were about a quarter too high, and absorption near the edge was often only half the measured."}, "notes": ["The onsets rest on HSE06's gap, which is too narrow in such halides, and leave out excitons, which lower a real edge and so take back part of that error. In our tests on five, that gap lay from 1.5 eV under the measured edge of absorption to 0.3 above it.", "The remaining notes are on the crystal's structure and ground state.", "The gap of a halide in r²SCAN is typically 25 to 35% too narrow, by our tests."], "caution": "The crystal's structure or ground state is in some doubt; see the notes after the results.", "structure": {"cell": {"a": 4.115, "b": 13.929, "c": 8.119}, "sites": [["Cs", "4c", 0, 0.2714, 0.25], ["Sc", "4a", 0, 0, 0], ["F", "4b", 0, 0.5, 0], ["F", "4c", 0, 0.0231, 0.25], ["F", "8f", 0, 0.14, 0.537]], "relaxed_in": "r²SCAN", "starting_structure": "a calculated one, made by putting other elements into a structure from the Materials Project or the Crystallography Open Database and relaxing it with the learned potential PET-OMat"}, "values": {"refractive_index_at_long_wavelengths": 1.46, "electronic_permittivity": 2.13, "refractive_index_at_589_nm": 1.47, "refractive_index_at_589_nm_by_polarisation": {"along a": 1.46, "along b": 1.49, "along c": 1.46}, "birefringence_at_long_wavelengths": 0.029, "birefringence_at_589_nm": 0.03, "abbe_number": 82, "onset_of_direct_absorption_at_1_per_μm_eV": 9.08, "onset_above_band_gap_eV": 0.66, "onset_of_direct_absorption_at_10_per_μm_eV": 9.22, "direct_absorption_at_589_nm_per_μm": 0, "efficiency_of_an_ideal_solar_cell_0.5_μm_thick_by_direct_absorption_percent": 0.0}, "ground_state": {"method": "r²SCAN", "program": "dft", "energy_above_hull_meV_per_atom": 9, "magnetic_order": "none"}, "notes_on_the_results": {"notes": ["Every transition is moved up by 1.74 eV, which makes the least direct gap 8.55 eV, as in HSE06. The band gap in HSE06 is 8.42 eV, and without phonons nothing is absorbed between the two.", "The transition across r²SCAN's least direct gap, at Γ, is weak: its Kane energy 2|p|²/m is 0.01 eV, as a mean over polarisations (0.04 along a, 0.00 along b and 0.00 along c). The first transition at that point whose mean Kane energy is 1 eV or more lies 0.84 eV higher.", "Direct absorption that is under 1 per μm, but can still matter in a thick piece, begins at the least direct gap of 8.55 eV.", "Some polarisation reaches 1 per μm at 9.07 eV, and at 9.16 eV all of them do, a spread of 0.09 eV. By axis, it is first reached at 9.16 eV along a, 9.07 eV along b and 9.16 eV along c.", "Up to 16 eV, the mean ε₂, smoothed by 0.1 eV, has peaks of 2.3 at 9.7 eV, 3.4 at 12.3 eV and 2.0 at 14.3 eV.", "The remaining notes are on the crystal's structure and ground state.", "The crystal lies 9 meV per atom above another structure of this formula, one built by analogy with a form of CsVF₄, in space group Pmmn."]}, "run_times": {"this_property": ["HSE06 single point with band energies (12 atoms, 36 k-points, bands at 5 k-points): 10 s on 16 vCPUs (AMD EPYC).", "r²SCAN single point with independent-particle optics (12 atoms, 80 k-points, 111 bands, k·p interpolation between the k-points): 69 s on 4 vCPUs (Intel Xeon).", "r²SCAN single point with independent-particle optics (12 atoms, 80 k-points, 1 k-point for the optics, 43 empty bands): 20 s on 4 vCPUs (Intel Xeon).", "Together these used 8.6 vCPU-minutes."]}}